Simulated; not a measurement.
{"formula": "HgNiCoF6", "space_group": "P-31c", "property": "orbital make-up of the electronic states", "method": {"name": "r²SCAN+U (U = 2.4 eV on Ni and 2.3 eV on Co), with Löwdin's projections of the states", "program": "our DFT code", "known_error": "In our tests on eleven compounds of Cr to Ni, VASP's U, which acts on other orbitals than our DFT code's, gave the d states 1 to 9 points more of the valence edge, in one made the lowest empty state another band's, and moved the d states' centre up by up to 0.4 eV and the anion's p down by up to 0.6 in the five where those were compared, while another choice of orbitals often changes a share by 10 to 60% of itself."}, "notes": ["Our DFT code projects the states on free atoms' orbitals, made orthogonal by Löwdin's method, and our own script averages over energy, so counts and shares are approximate.", "A shell's centre is the mean energy of the middle 80% of its filled states, over all its element's atoms, and its marks are the means around their 10% and 90% points. Its count includes its share of the bonds, so a formally empty shell has one too.", "What a shell has below the lowest energy that is counted, as in the 2s bands of N, O and F, is left out, so its count can be short.", "Energies are from the valence-band top, and states are counted down to −12 eV, or −17 for Hg 5d. A shell may have gaps between its marks, so its centre is a mean and needn't be a level. Weight in a distant band can pull a mark far out, and the centre too.", "The U lowers the filled states of the shell that it acts on and raises the empty ones, so these figures depend on its size.", "The shares of the highest filled and the lowest empty state are means over any states that are degenerate with them. Those within 0.3 eV can differ, since a flatter band nearby can outweigh that state.", "These states are calculated without spin–orbit coupling, which would split Hg 5d.", "The remaining notes are on the crystal's structure and ground state.", "In our tests on five chlorides and bromides, the gap in r²SCAN with a U was up to 1.5 eV too narrow. We have tested no fluoride, whose gap may be several eV too narrow.", "r²SCAN+U can choose the wrong magnetic order, or give one to a crystal that really has none."], "caution": "Some of these results are doubtful; see the notes after them.", "structure": {"cell": {"a": 5.308, "c": 9.676}, "sites": [["Hg", "2b", 0, 0, 0], ["Ni", "2c", "1/3", "2/3", 0.25], ["Co", "2d", "2/3", "1/3", 0.25], ["F", "12i", 0.0048, 0.3584, 0.1389]], "relaxed_in": "r²SCAN+U (U = 2.4 eV on Ni and 2.3 eV on Co)", "starting_structure": "a calculated one from the Alexandria database"}, "values": {"filled_shells": {"Hg 5d": {"electrons_per_atom": 9.9, "centre_eV": -4.73, "lower_mark_eV": -6.3, "upper_mark_eV": -2.3}, "Ni 3d": {"electrons_per_atom": 8.1, "centre_eV": -2.49, "lower_mark_eV": -5.6, "upper_mark_eV": -1.1}, "Co 3d": {"electrons_per_atom": 7.1, "centre_eV": -2.09, "lower_mark_eV": -5.3, "upper_mark_eV": -0.1}, "F 2p": {"electrons_per_atom": 5.7, "centre_eV": -3.95, "lower_mark_eV": -6.0, "upper_mark_eV": -1.8}}, "shares_within_0.3_eV_of_the_valence_band_top_percent": {"Co 3d": 84, "F 2p": 13, "Ni 3d": 1, "Hg 5d": 1, "the rest": 1}, "shares_within_0.3_eV_of_the_conduction_band_bottom_percent": {"F 2p": 9, "the rest": 91}, "shares_of_the_highest_filled_state_percent": {"Co 3d": 78, "F 2p": 17, "Hg 5d": 3, "Ni 3d": 1}, "shares_of_the_lowest_empty_state_percent": {"F 2p": 6, "the rest": 94}, "other_spins_edge_below_the_valence_band_top_eV": 0.55, "other_spins_edge_above_the_conduction_band_bottom_eV": 0.03, "top_and_bottom_have_opposite_spins": true}, "ground_state": {"method": "r²SCAN+U", "program": "our DFT code", "energy_above_hull_meV_per_atom": 26, "magnetic_order": "ferrimagnetic", "kind_of_order_is_decided_in_this_method": false}, "notes_on_the_results": {"notes": ["The rest of the states lies in shells that aren't named, such as most elements' outer s, or in no orbital, as between the atoms. At the conduction-band bottom it is so large that the named shells are a poor description. Most metals' empty p shells aren't projected on, so their neighbours' counts and shares take in part of that weight.", "The remaining notes are on the crystal's structure and ground state.", "The magnetic order is undecided, since the lowest states are too close to rank with confidence.", "The gap depends on the order: in r²SCAN+U and on the same k-points, another state, with opposed spins and no net moment, has a gap that is 0.05 eV wider.", "The electrons with a U may settle in several states, and this is the lowest that a search found in this cell."]}, "run_times": {"this_property": ["Our DFT code, r²SCAN+U single point with density of states (18 atoms, 108 k-points, 864-point k-mesh for the density of states, spin-polarised): 42 s on 16 vCPUs (Intel Xeon)."]}}